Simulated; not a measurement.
{"formula": "Cs2KAl3F12", "space_group": "R-3m", "property": "spin–orbit splittings at the band edges", "method": {"name": "r²SCAN with spin–orbit coupling", "program": "dft", "known_error": "In our tests on 11 semiconductors with no atom heavier than tellurium, r²SCAN's split-off energies were typically 5% under the measured ones (in Carrier and Wei, arXiv:cond-mat/0403409), while its gaps are usually too narrow, and its spin splittings have had only one test against measurement (Sakano et al., arXiv:1205.3005)."}, "notes": ["The bands, and so the gap, were made self-consistent with spin–orbit coupling, with no atom moved.", "The crystal has an inversion, which with time reversal keeps every level twofold, so no band's spins are split.", "Coordinates of k are in the reciprocal axes of the conventional cell.", "The remaining notes are on the crystal's structure and ground state.", "The gap of a halide in r²SCAN is typically 25 to 35% too narrow, by our tests."], "structure": {"cell": {"a": 7.07, "c": 18.76}, "sites": [["Cs", "6c", 0, 0, 0.3829], ["K", "3a", 0, 0, 0], ["Al", "9d", 0.5, 0, 0.5], ["F", "18h", 0.1244, 0.8756, 0.1597], ["F", "18h", 0.1541, 0.8459, 0.7402]], "relaxed_in": "r²SCAN", "starting_structure": "a calculated one from the Materials Cloud three-dimensional crystals database, as copied in the data set Massive Atomic Diversity"}, "values": {"r²SCAN_gap_without_the_coupling_eV": 8.11, "r²SCAN_gap_with_the_coupling_eV": 8.1, "valence_top_at": "zone-boundary point k = (0, 0, 1.5)", "conduction_bottom_at": "Γ", "valence_spin_splitting_meV": 0, "valence_spin_splitting_coefficient_α_eV_Å": 0, "conduction_spin_splitting_meV": 0, "conduction_spin_splitting_coefficient_α_eV_Å": 0}, "ground_state": {"method": "r²SCAN", "program": "dft", "energy_above_hull_meV_per_atom": 0, "magnetic_order": "none"}, "notes_on_the_results": {"notes": ["Without the coupling, neither edge is a threefold level that lies clear of the other bands, so no split-off energy is given."]}, "run_times": {"this_property": ["r²SCAN+SOC single point with band energies (18 atoms, 50 k-points, with a search for the band edges over many further k-points): 10 s on 16 vCPUs (AMD EPYC)."]}}